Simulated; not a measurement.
{"formula": "Ti(SeO3)2", "space_group": "P2_1/c", "property": "point defect", "of": {"defect": "C on O's site", "site": ["O", "4e", 0.3342, 0.6538, 0.5931]}, "method": {"name": "r²SCAN supercell at one k-point, searched from several starting structures in PBEsol, corrected for its size, and set against HSE06's band edges", "program": "VASP 6.6.1, with our DFT code for the band edges and the permittivity, and pydefect 0.10.1 for the correction", "known_error": "Twenty-four acceptors' levels were 0.26 eV from measured ones on average, and mostly too deep; formation energies were 0.5 eV off for Schottky and Frenkel pairs, nearly all in halides, and a like calculation of neutral oxygen vacancies was 0.8 eV off."}, "notes": ["The remaining notes are on the crystal's structure and ground state.", "The gap in r²SCAN is typically 20 to 30% too narrow, by our tests."], "caution": "Some of these results are doubtful; see the notes after them.", "structure": {"cell": {"a": 4.772, "b": 8.333, "c": 6.846, "beta": 110.92}, "sites": [["Ti", "2a", 0, 0, 0], ["Se", "4e", 0.3655, 0.1419, 0.6786], ["O", "4e", 0.1003, 0.053, 0.7526], ["O", "4e", 0.26, 0.1615, 0.1715], ["O", "4e", 0.3342, 0.6538, 0.5931]], "relaxed_in": "r²SCAN", "starting_structure": "a measured one from the Crystallography Open Database"}, "values": {"stable_charges": null, "transition_levels": null, "formation_energy_with_fermi_level_at_valence_band_top_eV": null, "formation_energy_with_fermi_level_in_mid_gap_eV": null}, "ground_state": {"method": "r²SCAN", "program": "our DFT code", "energy_above_hull_meV_per_atom": 0, "magnetic_order": "none"}, "notes_on_the_results": {"notes": ["Charges from +4 to −2 were calculated, in a supercell of 54 atoms whose images lie 9.6 Å apart. There, at one mean-value k-point, away from Γ, VASP relaxed 25 defect structures with PBEsol, and then, with r²SCAN, the best at each charge that the defect held. A relaxation stops, often at its first step in the second functional, once it is predicted to gain under 4 meV more in the first or 8 meV in the second, and that gain is counted. One that runs out of steps may have up to 50 meV left. The size correction (after Kumagai and Oba) uses a static permittivity of 20 to 33 by axis. Of three sites it is on the one that is lowest at a charge of −2, by 0.17 and 0.51 eV in PBEsol. Its other charges were started only there, and on another site its levels may differ.", "The band edges are HSE06's, by our DFT code, 4.0 eV apart. Aligned by the mean electrostatic potential, HSE06's valence-band top lies 0.60 eV below r²SCAN's, and its conduction-band bottom 0.51 eV above r²SCAN's, whose gap is 2.92 eV with the supercell's settings. Unless it is said below, a deep level stays put while those edges move, so its depth changes by that edge's shift.", "The defect's levels aren't settled, since at a charge of +2, +1 and −2 the whole cell rearranged. Started from the same rearrangement, the perfect supercell gains nothing that matters in PBEsol, so the rearrangement is the defect's own, and reaches too far for this cell.", "The study goes on without counting those runs of the defect, so none of the numbers below is settled. As the Fermi level rises through the gap, the defect's charge goes from +4 to +2, then 0, then −2. (+4/+2) lies 2.33 eV above the valence-band top and 1.70 eV below the conduction-band bottom. It takes more than one electron at once (negative U), and there the charge +3 lies 0.19 eV higher. (+2/0) lies 2.67 eV above the valence-band top and 1.36 eV below the conduction-band bottom. It takes more than one electron at once (negative U), and there the charge +1 lies 0.42 eV higher. (0/−2) lies 3.56 eV above the valence-band top and 0.46 eV below the conduction-band bottom. It takes more than one electron at once (negative U), and there the charge −1 lies 1.11 eV higher.", "At a charge of −2, it has 2 Se at 1.80 to 1.89 Å and 1 Ti at 2.09 Å, where O had 1 Se at 1.70 Å and 1 Ti at 1.97 Å, and lies 0.5 Å off the site, and one Se atom has moved 0.9 Å towards the defect's site. At a charge of 0, it has 1 O at 1.19 Å, where O had 1 Se at 1.70 Å and 1 Ti at 1.97 Å, and lies 0.5 Å off the site, and one O atom has moved 2.5 Å off its site. At a charge of +2, with two unpaired electrons and 55% of the atoms' spin on two Se, it has 2 O at 1.25 Å, where O had 1 Se at 1.70 Å and 1 Ti at 1.97 Å, and lies 1.2 Å off the site, and one O atom has moved 1.6 Å towards the defect's site. At a charge of +4, it has 2 O at 1.25 Å, where O had 1 Se at 1.70 Å and 1 Ti at 1.97 Å, and lies 1.2 Å off the site, and one O atom has moved 1.8 Å towards the defect's site.", "Formation energy, not settled: 3.34 eV with the Fermi level in mid-gap (−4.72 eV at the valence-band top and 4.36 eV at the conduction-band bottom), under the conditions of growth that favour the defect most, with chemical potentials, counted from the elements at 0 K, of −1.73 eV for C and −1.18 eV for O, in equilibrium with elemental Se, solid TiO₂ from the Materials Project and solid CO₂ from the Materials Project. Where the energy is below zero, the defect would form until it had moved the Fermi level.", "At a charge of +2 the defect can capture a hole from the valence-band top, which frees 2.14 eV. Its luminescence isn't settled, since its levels aren't, so these numbers are only for information. The atoms then move, by 5.8 amu^½ Å in mass-weighted distance, and give 0.86 eV to phonons, so the emission peaks at 1.28 eV. Of that relaxation, 0.35 eV is the correction for the cell's size, mostly for the ions' polarisation beyond it. The motion and its forces are only those within the cell. By the forces that set off that motion, the phonons' mean energy is 59 meV, and so the Huang–Rhys factor is 15. That makes the band 0.53 eV wide at half its height in the cold, and 0.59 eV at 300 K. The two states' parabolas cross 0.48 eV up, which is the classical barrier to capture without light. Any error in HSE06's gap passes into these energies. This capture is at the level (+3/+2), 2.14 eV above the valence-band top and 1.89 eV below the conduction-band bottom. That isn't among the levels above, since the state at a charge of +3 misses being stable by 0.19 eV where it comes nearest. In that state, with one unpaired electron and 53% of the atoms' spin on one Se, it has 2 O at 1.24 to 1.28 Å, where O had 1 Se at 1.70 Å and 1 Ti at 1.97 Å, and lies 1.1 Å off the site, and one O atom has moved 1.7 Å towards the defect's site.", "At a charge of +4, +3, +2, +1, 0 and −2 at least one starting structure didn't settle, or rearranged the whole cell, and is left out.", "These further numbers aren't settled. States at a charge of +2, +1 and −2 aren't counted, since the whole cell rearranged. If they are counted, then by r²SCAN's own states, at +4, +3, +2, +1, 0, −1 and −2, (+4/+2) lies 1.99 eV below the conduction-band bottom, (+2/0) lies 1.06 eV below the conduction-band bottom, (0/−2) lies 0.60 eV below the conduction-band bottom and the uncounted state at a charge of +1 misses being stable by 0.45 eV.", "No charge more positive than +4 was calculated, though it may reach one, so a level may be missing, and the formation energy too high. Each charge's spin was chosen in PBEsol, at a k-point that splits degenerate levels, so a higher one may be the true one. Only the nearest neighbours are listed, so longer bonds may be left out."]}, "run_times": {"this_property": ["Our DFT code, r²SCAN single point (18 atoms, 40 k-points): 12 s on 4 vCPUs (AMD EPYC).", "Our DFT code, HSE06 single point with band energies (18 atoms, 40 k-points, bands at 5 k-points): 81 s on 16 vCPUs (AMD EPYC).", "Our DFT code, r²SCAN single point with band energies (18 atoms, 90 k-points, bands at 4 k-points): 23 s on 4 vCPUs (Intel Xeon).", "Our DFT code, r²SCAN DFPT Γ-point phonons, permittivity and Born charges with their ground state (18 atoms, 60 k-points, further k-points of its own for the field's response): 32 s on 16 vCPUs (AMD EPYC).", "pydefect, finite-size charge corrections, 34 runs: 2 to 3 s each on 4 vCPUs, summing to 75 s.", "Its runs, timed or not, include those on the perfect crystal, and any on an element, but not those behind its hull of competing phases."]}}